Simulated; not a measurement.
{"formula": "NbFeSn2", "space_group": "I4mm", "property": "Mössbauer parameters", "of": {"nucleus": "119Sn"}, "method": {"name": "r²SCAN", "program": "dft", "known_error": "In our tests its isomer shifts missed 27 measured ones by 0.12 mm/s on average, and its splittings were typically a quarter off, and too large for tin(II)."}, "notes": ["The parameters are for atoms at rest. Velocities are for the γ ray of 23.87 keV. The splitting has the sign of eQVzz, for the excited level's tabulated quadrupole moment Q of −132 mb (Stone, IAEA, INDC(NDS)-0833, 2021). A site's number counts its element's sites in the structure's order.", "The hyperfine field rests on the calculated magnetic order, leaves out its orbital and dipolar parts, and isn't given as a value. At Sb in Pd₂MnSb it was 15% too large (Phys. Rev. C 13, OSTI 7362589).", "The isomer shift is against CaSnO₃ or SnO₂, from the density at the nucleus by a straight line that is fitted to the measured shifts of 27 sites. How well it ranks similar crystals hasn't been tested.", "Spin–orbit coupling is left out, which can move the gradients at and beside Sn. In our tests it moved some heavy elements' by next to nothing, and Bi's in Bi₂Se₃ by over half.", "The gradients are those of the magnetic state, whose order, uneven filling of the orbitals or slight distortion can give a site a gradient or an asymmetry that the structure's symmetry forbids.", "The remaining notes are on the crystal's structure and ground state.", "r²SCAN puts the magnetic metals Cr, Fe and Co too low in energy beside many of their compounds, so one that has been made can seem unstable, most of all where that element is among its competing phases.", "A non-collinear magnetic order, of which none was calculated, may be lower.", "r²SCAN can give a metal moments that are too large, or that the real one lacks, and can choose the wrong order."], "caution": "The crystal's structure or ground state is in some doubt; see the notes after the results.", "values": {"sites": {"Sn1": {"isomer_shift_mm_per_s": 1.94, "quadrupole_splitting_mm_per_s": 0.6, "Vzz_1e21_V_per_m2": -7.21, "asymmetry": 0.0, "Vzz_axis": "along c (towards a neighbouring Sn)", "contact_hyperfine_field_T": null}, "Sn2": {"isomer_shift_mm_per_s": 1.84, "quadrupole_splitting_mm_per_s": 0.55, "Vzz_1e21_V_per_m2": -6.62, "asymmetry": 0.01, "Vzz_axis": "along c (along its bonds to Nb and Sn)", "contact_hyperfine_field_T": null}}, "mean_isomer_shift_mm_per_s": 1.89}, "structure": {"cell": {"a": 3.156, "c": 15.864}, "sites": [["Nb", "2a", 0, 0, 0], ["Fe", "2a", 0, 0, 0.4074], ["Sn", "2a", 0, 0, 0.6248], ["Sn", "2a", 0, 0, 0.808]], "relaxed_in": "r²SCAN", "starting_structure": "a calculated one from the Alexandria database"}, "ground_state": {"method": "r²SCAN", "program": "dft", "energy_above_hull_meV_per_atom": 126, "magnetic_order": "antiferromagnetic"}, "notes_on_the_results": {"notes": ["At Sn1 the calculation gives a contact hyperfine field of size 4.3 T.", "At Sn2 the calculation gives a contact hyperfine field of size 6.1 T.", "By Löwdin's projections, Sn1's valence shell holds 1.37 s and 2.67 p electrons, of which the p orbital along the axis of Vzz holds 0.95 electrons, and the two across it 0.86 each on average; Sn2's valence shell holds 1.41 s and 2.81 p electrons, of which the p orbital along the axis of Vzz holds 0.98 electrons, and the two across it 0.92 each on average. These counts move charge from anions to cations, so they compare only between sites with like neighbours, and to about 0.03 electron. In our tests an imbalance of under 0.2 electron followed the gradient poorly. In a few test crystals an s electron was worth about +3.6 mm/s of shift, and a p electron −0.4.", "The remaining notes are on the crystal's structure and ground state.", "In its magnetic order, a distortion strains the crystal by up to 1.2%, which is averaged out in the structure that is given."]}, "run_times": {"this_property": ["r²SCAN single point with electric field gradients, 2 runs (8 atoms, spin-polarised): 63 s (1,200 k-points) and 4.4 min (3,159 k-points) on 16 vCPUs (Intel Xeon).", "r²SCAN single point (8 atoms, 576 k-points, spin-polarised): 38 s on 16 vCPUs (AMD EPYC).", "Together these used 98 vCPU-minutes."]}}